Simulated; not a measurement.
{"formula": "CsCu2F5", "space_group": "P2_1/c", "property": "magnetic ground state among collinear orders", "method": {"name": "r²SCAN", "program": "dft", "known_error": "On insulators without a U in our tests, it told rightly whether a magnet has a net moment or is an antiferromagnet in 124 of 135, missed measured ordered moments by 0.4 μB on average, and gave an order to 9 of 22 that really have none. Its competing phases and elements may have used any of our builds. Put on one zero, their energies agreed within 0.13 meV per atom in nine of ten, but about one magnetic run in fifty ended in another state."}, "notes": ["The moments are spins alone, and a site's is that within a sphere whose radius is about 0.4 of its atom's shortest bond.", "A label such as Cu1 counts that element's sites, in the structure's order."], "caution": "Some of these results are doubtful; see the notes after them.", "values": {"magnetic_order": "antiferromagnetic", "kind_of_order_is_decided_in_this_method": true, "net_moment_μB_per_formula_unit": 0.0, "site_moments_μB": {"Cu1": [0.76, -0.76], "Cu2": [0.73, -0.73], "Cu3": [0.72, -0.72], "F2": [0.07, -0.07], "F5": [0.06, -0.06]}, "list_of_orders": [{"order": "the ground state's order (spins opposed in none of the Cu2–Cu3 pairs at 3.12 Å, all of the Cu1–Cu3 pairs at 3.54 Å, all of the Cu1–Cu2 pairs at 3.56 Å, all of the Cu3–Cu3 pairs at 3.69 Å and all at 5.58 Å)", "energy_meV_per_magnetic_atom": -38}, {"order": "spins opposed in half of the Cu2–Cu3 pairs at 3.12 Å, half of the Cu1–Cu3 pairs at 3.54 Å, all of the Cu1–Cu2 pairs at 3.56 Å, all of the Cu3–Cu3 pairs at 3.69 Å and all at 5.58 Å", "energy_meV_per_magnetic_atom": -33}, {"order": "spins opposed in half of the Cu2–Cu3 pairs at 3.12 Å, half of the Cu1–Cu3 pairs at 3.54 Å, all of the Cu1–Cu2 pairs at 3.56 Å, all of the Cu3–Cu3 pairs at 3.69 Å and none at 5.58 Å", "energy_meV_per_magnetic_atom": -33}, {"order": "parallel spins", "energy_meV_per_magnetic_atom": 0}]}, "structure": {"cell": {"a": 7.119, "b": 7.397, "c": 11.051, "beta": 122.18}, "sites": [["Cs", "4e", 0.1243, 0.0273, 0.3808], ["Cu", "2a", 0, 0, 0], ["Cu", "2b", 0.5, 0, 0], ["Cu", "4e", 0.4973, 0.2302, 0.7613], ["F", "4e", 0.1906, 0.0278, 0.9292], ["F", "4e", 0.195, 0.2206, 0.1537], ["F", "4e", 0.1972, 0.6742, 0.645], ["F", "4e", 0.4247, 0.5238, 0.2488], ["F", "4e", 0.4785, 0.7465, 0.5261]], "relaxed_in": "r²SCAN", "starting_structure": "a measured one from the Crystallography Open Database"}, "ground_state": {"method": "r²SCAN", "program": "dft", "energy_above_hull_meV_per_atom": 0}, "notes_on_the_results": {"notes": ["By their coarse meshes of k-points, the list's energies can be several meV off.", "Spins are parallel out to 3.13 Å, and opposed in all of the Cu2–Cu3 pairs at 3.52 Å and in all of the Cu1–Cu3 pairs at 3.55 Å. The pairs that F bridges at over 140° are Cu–F–Cu at 3.71 Å (148°), all opposed.", "This is the lowest state found from 53 collinear starts. The list's distances and energies, per Cu, are from rougher runs with fewer k-points, on the structure relaxed from parallel spins. With the two compared states relaxed and with the full k-points, this state lies 42 meV per Cu below parallel spins. The list leaves out further states, from −32 up.", "Without a U, the gap in r²SCAN of a compound with moments on an open d shell can be several times too narrow."]}}